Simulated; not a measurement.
{"formula": "Ba2Zn", "space_group": "Cmc2_1", "property": "plasma frequency and Fermi velocity", "method": {"name": "r²SCAN", "program": "The DFT code and BoltzTraP2 26.3.1", "known_error": "In our tests on 28 metals, its plasma frequencies missed the measured ones by 13% in the median and were mostly too high, most of all in the magnets Fe and FeSn, at 1.7 and 2.6 times the measured."}, "notes": ["BoltzTraP2 interpolated the bands from 486 irreducible k-points. The sums over the Fermi surface are at 300 K, without spin–orbit coupling. The plasma frequency is Drude's, unscreened. All electrons are taken to have one mean free path λ, which isn't calculated. Correlations that make electrons heavier are left out.", "These are the figures of the magnetic order that is given, and can change much with that order."], "caution": "The crystal's structure or ground state is in some doubt; see the notes after the results.", "values": {"plasma_frequency_eV": 1.78, "rms_fermi_velocity_1e5_m_per_s": 2.82, "resistivity_times_mean_free_path_1e-16_ohm_m2": 47.3, "lowest_plasma_frequency_eV": 0.91, "highest_plasma_frequency_eV": 2.78, "resistivity_times_mean_free_path_along_best_axis_1e-16_ohm_m2": 20.8, "resistivity_times_mean_free_path_along_worst_axis_1e-16_ohm_m2": 140}, "structure": {"cell": {"a": 4.357, "b": 15.562, "c": 8.065}, "sites": [["Ba", "4a", 0, 0.0249, 0], ["Ba", "4a", 0, 0.2792, 0.1568], ["Zn", "4a", 0, 0.3881, 0.7822]], "relaxed_in": "r²SCAN", "starting_structure": "a calculated one from the Alexandria database"}, "ground_state": {"method": "r²SCAN", "program": "dft", "energy_above_hull_meV_per_atom": null, "magnetic_order": "antiferromagnetic"}, "notes_on_the_results": {"notes": ["The plasma frequency is 2.78 eV along a, 0.99 along c and 0.91 along b, with a root mean square of 1.78. On their own k-mesh, these sums have 0.70 states per eV and atom at the Fermi level.", "The resistivity times λ is 20.8 × 10⁻¹⁶ Ω m² along a, 121 along c and 140 along b, with a harmonic mean of 47.3.", "The remaining notes are on the crystal's structure and ground state.", "The crystal lies 47 meV per atom above another structure of this formula, one from the Materials Project in space group I4/mmm.", "Each spin is spread over several atoms or lies between them. The spin density's absolute value adds up to 0.96 μB per formula unit, and the moments within atomic spheres, without their signs, to 0.14. The state that counts as parallel spins has a net moment of 0.19 μB per formula unit, though part of that state's own spin density is opposed, so that its absolute value adds up to 0.67. DFT often gives a metal weak moments that the real one lacks, so this one's may not be real."]}, "run_times": {"this_property": ["r²SCAN single point with band energies, 2 runs (12 atoms, 200 k-points, spin-polarised): 4.0 min (bands at 40 k-points) and 4.9 min (bands at 84 k-points) on 4 vCPUs (Intel Xeon).", "r²SCAN single point with band energies, 5 runs (12 atoms, 200 k-points, spin-polarised): from 3.8 min (bands at 320 k-points) to 15 min (bands at 486 k-points) on 16 vCPUs (Intel Xeon), summing to 40 min.", "BoltzTraP2, band interpolation and Boltzmann transport, 4 runs (12 atoms, 20 bands): from 5 s (40 irreducible k-points) to 6 s (84 irreducible k-points) on 4 vCPUs (AMD EPYC), summing to 21 s.", "Together these used 11 vCPU-hours."]}}